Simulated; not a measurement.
{"formula": "Ca2Pd3CuSb4", "space_group": "P-4m2", "property": "plasma frequency and Fermi velocity", "method": {"name": "r²SCAN", "program": "The DFT code and BoltzTraP2 26.3.1", "known_error": "In our tests on 28 metals, its plasma frequencies missed the measured ones by 13% in the median and were mostly too high, most of all in the magnets Fe and FeSn, at 1.7 and 2.6 times the measured."}, "notes": ["BoltzTraP2 interpolated the bands from 1518 irreducible k-points. The sums over the Fermi surface are at 300 K, without spin–orbit coupling. The plasma frequency is Drude's, unscreened. All electrons are taken to have one mean free path λ, which isn't calculated. Correlations that make electrons heavier are left out."], "values": {"plasma_frequency_eV": 4.03, "rms_fermi_velocity_1e5_m_per_s": 6.38, "resistivity_times_mean_free_path_1e-16_ohm_m2": 20.5, "lowest_plasma_frequency_eV": 3.53, "highest_plasma_frequency_eV": 4.25, "resistivity_times_mean_free_path_along_best_axis_1e-16_ohm_m2": 18.2, "resistivity_times_mean_free_path_along_worst_axis_1e-16_ohm_m2": 27.5}, "structure": {"cell": {"a": 4.492, "c": 11.085}, "sites": [["Ca", "2g", 0, 0.5, 0.2326], ["Pd", "1a", 0, 0, 0], ["Pd", "2g", 0, 0.5, 0.6356], ["Cu", "1b", 0.5, 0.5, 0], ["Sb", "1c", 0.5, 0.5, 0.5], ["Sb", "1d", 0, 0, 0.5], ["Sb", "2g", 0, 0.5, 0.8705]], "relaxed_in": "r²SCAN", "starting_structure": "a calculated one from the Alexandria database"}, "ground_state": {"method": "r²SCAN", "program": "dft", "energy_above_hull_meV_per_atom": 43, "magnetic_order": "none"}, "notes_on_the_results": {"notes": ["The plasma frequency is 4.25 eV in the ab plane and 3.53 along c, with a root mean square of 4.03. On their own k-mesh, these sums have 0.34 states per eV and atom at the Fermi level.", "The resistivity times λ is 18.2 × 10⁻¹⁶ Ω m² in the ab plane and 27.5 along c, with a harmonic mean of 20.5."]}, "run_times": {"this_property": ["r²SCAN single point with band energies (10 atoms, 196 k-points, bands at 50 k-points): 27 s on 4 vCPUs (AMD EPYC).", "r²SCAN single point with band energies, 9 runs (10 atoms, 196 k-points): from 11 s (bands at 105 k-points) to 60 s (bands at 320 k-points) on 16 vCPUs, summing to 5.4 min.", "BoltzTraP2, band interpolation and Boltzmann transport, 5 runs (10 atoms, 4 bands): from 5 s (105 irreducible k-points) to 22 s (1,518 irreducible k-points) on 4 vCPUs (AMD EPYC), summing to 52 s.", "Together these used 92 vCPU-minutes."]}}